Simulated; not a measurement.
{"formula": "AgBiP2Se6", "space_group": "R-3", "property": "point defect", "of": {"defect": "N on Se's site", "site": ["Se", "18f", 0.0113, 0.6475, 0.8716]}, "method": {"name": "r²SCAN+rVV10 supercell at one k-point, searched from several starting structures in PBEsol, corrected for its size, and set against HSE06's band edges", "program": "VASP 6.6.1, with our DFT code for the band edges and the permittivity, and pydefect 0.10.1 for the correction", "known_error": "Twenty-four acceptors' levels were 0.26 eV from measured ones on average, and mostly too deep; formation energies were 0.5 eV off for Schottky and Frenkel pairs, nearly all in halides, and a like calculation of neutral oxygen vacancies was 0.8 eV off."}, "notes": ["Only the nearest neighbours are listed, so longer bonds may be left out.", "The remaining notes are on the crystal's structure and ground state.", "r²SCAN+rVV10 puts Cu's and Ag's filled d levels too high, so such a compound's gap is typically 0.6 to 1.1 eV too narrow, and can close.", "With spin–orbit coupling a gap in r²SCAN+rVV10 is usually too narrow, so it needn't be nearer the real one than the gap without."], "caution": "Some of these results are doubtful; see the notes after them.", "structure": {"cell": {"a": 6.665, "c": 40.044}, "sites": [["Ag", "6c", 0, 0, 0.0932], ["Bi", "6c", 0, 0, 0.4125], ["P", "6c", 0, 0, 0.2223], ["P", "6c", 0, 0, 0.2789], ["Se", "18f", 0.0009, 0.3746, 0.6274], ["Se", "18f", 0.0113, 0.6475, 0.8716]], "relaxed_in": "r²SCAN+rVV10", "starting_structure": "a measured one from the Crystallography Open Database"}, "values": {"stable_charges": null, "transition_levels": null, "formation_energy_with_fermi_level_at_valence_band_top_eV": null, "formation_energy_with_fermi_level_in_mid_gap_eV": null}, "ground_state": {"method": "r²SCAN+rVV10", "program": "our DFT code", "energy_above_hull_meV_per_atom": 0, "magnetic_order": "none"}, "notes_on_the_results": {"notes": ["Charges from +1 to −3 were calculated, in a supercell of 60 atoms whose images lie 11.5 Å apart. There, at one mean-value k-point, away from Γ, VASP relaxed 21 defect structures with PBEsol, and then, with r²SCAN+rVV10, the best at each charge that the defect held. A relaxation stops, often at its first step in the second functional, once it is predicted to gain under 4 meV more in the first or 8 meV in the second, and that gain is counted. One that runs out of steps may have up to 50 meV left. The size correction (after Kumagai and Oba) uses a static permittivity taken as 8 to 25 by axis. In our DFT code's perturbation theory with r²SCAN a polar vibration is too near zero in frequency to fix the permittivity, and that vibration is taken as real and very soft. Of two sites it is on the one that is lowest at a charge of −1, by 0.13 eV in PBEsol. Its other charges were started only there, and on another site its levels may differ.", "The band edges are HSE06's, by our DFT code, 2.0 eV apart. Aligned by the mean electrostatic potential, HSE06's valence-band top lies 0.21 eV below r²SCAN+rVV10's, and its conduction-band bottom 0.20 eV above r²SCAN+rVV10's, whose gap is 1.63 eV with the supercell's settings. These values leave out spin–orbit coupling, which narrows the ground state's gap by 0.36 eV. Unless it is said below, a deep level stays put while those edges move, so its depth changes by that edge's shift.", "The defect's levels aren't settled, since at a charge of −3 the whole cell rearranged. Started from the same rearrangement, the perfect supercell gains nothing that matters in PBEsol, so the rearrangement is the defect's own, and reaches too far for this cell.", "The study goes on without counting those runs of the defect, so none of the numbers below is settled. As the Fermi level rises through the gap, the defect's charge goes from 0 to −1, then −2. (0/−1) lies 0.49 eV above the valence-band top and 1.56 eV below the conduction-band bottom: its hole traps itself on and around one Ag (one with 6 Se neighbours). That comes from the closed shell's own orbital, counted from the band edge, which avoids the self-interaction that spreads such a carrier. This level moves with that edge, so HSE06's shift is no part of its depth. In our tests a carrier that spreads this far over its neighbours came out 0.2 to 0.3 eV too deep in a cell of the usual size. (−1/−2) lies 1.69 eV above the valence-band top and 0.36 eV below the conduction-band bottom.", "At a charge of −1, it has 1 P at 1.58 Å, where Se had 1 P at 2.20 Å, and lies 0.7 Å off the site. At a charge of −2, with one unpaired electron and 73% of the atoms' spin on three Se and one P, it has 1 P at 1.58 Å, where Se had 1 P at 2.20 Å, and lies 0.7 Å off the site. At a charge of 0 the defect has the trapped hole. 32% of its orbital is on one Ag, with 38% in all on three Se nearby. The Ag's 6 bonds to Se, of 2.77 to 3.27 Å, change by between −0.36 and +0.35 Å. The Ag moves 0.43 Å relative to those neighbours.", "Formation energy, not settled: 1.76 eV with the Fermi level in mid-gap (2.29 eV at the valence-band top and 0.38 eV at the conduction-band bottom), under the conditions of growth that favour the defect most, with chemical potentials, counted from the elements at 0 K, of −1.03 eV for N and −0.25 eV for Se, in equilibrium with N₂ gas at 1000 K and 1 bar, solid Ag₃P₁₁ from the Materials Project, solid Bi₂Se₃ from the Materials Project and solid AgBiSe₂ from the Materials Project.", "At a charge of 0 the defect can capture an electron from the conduction-band bottom, which frees 1.56 eV. Its luminescence isn't settled, since its levels aren't, so these numbers are only for information. The atoms then move, by 7.2 amu^½ Å in mass-weighted distance, and give 0.30 eV to phonons, so the emission peaks at 1.25 eV. Of that relaxation, 0.12 eV is the correction for the cell's size, mostly for the ions' polarisation beyond it. The motion and its forces are only those within the cell. By the forces that set off that motion, the phonons' mean energy is 27 meV, and so the Huang–Rhys factor is 11. That makes the band 0.21 eV wide at half its height in the cold, and 0.31 eV at 300 K. The two states' parabolas cross 1.3 eV up, which is the classical barrier to capture without light. Any error in HSE06's gap passes into these energies.", "At a charge of −1 and −3 at least one starting structure didn't settle, or rearranged the whole cell, and is left out.", "These further numbers aren't settled. Another state at a charge of −3 isn't counted, since the whole cell rearranged. If it is counted, then by r²SCAN+rVV10's own states, at +1, 0, −1, −2 and −3, without the trapped one, (−1/−3) lies 0.69 eV below the conduction-band bottom.", "The remaining notes are on the crystal's structure and ground state.", "The ground state's band edges weren't searched for again with spin–orbit coupling, so its gap with that may be too wide."]}, "run_times": {"this_property": ["Our DFT code, r²SCAN single point (20 atoms, 25 k-points): 11 s on 4 vCPUs (AMD EPYC).", "Our DFT code, r²SCAN single point (20 atoms, 98 k-points): 10 s on 16 vCPUs (AMD EPYC).", "Our DFT code, r²SCAN single point with band energies, 3 runs (20 atoms, 25 k-points): from 8 s (bands at 19 k-points) to 10 s (bands at 41 k-points) on 16 vCPUs (AMD EPYC), summing to 27 s.", "Our DFT code, r²SCAN single point with band energies (20 atoms, 49 k-points, bands at 4 k-points): 20 s on 4 vCPUs (AMD EPYC).", "Our DFT code, HSE06 single point with band energies (20 atoms, 25 k-points, bands at 3 k-points): 3.7 min on 16 vCPUs (AMD EPYC).", "Our DFT code, r²SCAN DFPT Γ-point phonons, permittivity and Born charges with their ground state (20 atoms, 32 k-points, further k-points of its own for the field's response): 3.4 min on 16 vCPUs (AMD EPYC).", "pydefect, finite-size charge corrections, 62 runs: 2 to 4 s each on 4 vCPUs, summing to 2.7 min.", "Its runs, timed or not, include those on the perfect crystal, and any on an element, but not those behind its hull of competing phases."]}}